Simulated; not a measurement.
{"formula": "CoPt", "space_group": "P4/mmm", "property": "dilute substitutional solute", "of": {"solute": "Mg"}, "method": {"name": "r²SCAN supercell, relaxed in a fixed cell and corrected for its strain", "program": "dft", "known_error": "In pure non-magnetic metals, plain r²SCAN missed 22 measured heats of solution by 0.13 eV on average and up to 0.5, 32 changes of volume by 0.6 Å³ and up to 3.8, with transition metals' the worst, and 18 bindings with a vacancy by 0.07 eV and up to 0.2, and all three heats at saturation were 0.3 to 0.7 eV too high; no compound was checked; no magnet was checked in this functional."}, "notes": ["One atom of Mg took the place of one of Co or Pt in a ferromagnetic supercell of 64 atoms that repeats every 10.6 Å, and the atoms were relaxed in the fixed cell. Each of two unlike sites was calculated.", "No site between the atoms was calculated. Each relaxation kept its starting symmetry, so a lower form with less would have been missed. Zero-point motion and the entropy of vibrations are left out.", "The values leave out spin–orbit coupling.", "The remaining notes are on the crystal's structure and ground state.", "r²SCAN puts the magnetic metals Cr, Fe and Co too low in energy beside many of their compounds, so one that has been made can seem unstable, most of all where that element is among its competing phases.", "r²SCAN can give a metal moments that are too large, or that the real one lacks, and can choose the wrong order."], "structure": {"cell": {"a": 2.675, "c": 3.732}, "sites": [["Co", "1a", 0, 0, 0], ["Pt", "1d", 0.5, 0.5, 0.5]], "relaxed_in": "r²SCAN", "starting_structure": "a measured one from the Crystallography Open Database"}, "values": {"replaces": "Co", "heat_of_solution_from_its_element_eV": -1.36, "chemical_potential_of_the_replaced_atom_for_that_heat_from_its_element_eV": -0.1, "heat_of_solution_at_saturation_eV": 0.59, "change_of_volume_Å3_per_solute_atom": 4.7}, "ground_state": {"method": "r²SCAN", "program": "dft", "energy_above_hull_meV_per_atom": 2, "magnetic_order": "ferromagnetic"}, "notes_on_the_results": {"notes": ["Its heat of solution on Co is −1.36 eV, counted from hcp Mg (space group P6_3/mmc), so dissolving it gives off heat. That is for the growth of the host that favours the solute most, with a chemical potential, counted from the element at 0 K, of −0.10 eV for Co, in equilibrium with solid CoPt₂ from Alexandria. It would be 0.09 eV on Pt, in the growth that favours each. At saturation the heat on Co is 0.59 eV, with chemical potentials, counted from the elements at 0 K, of −1.96 eV for Mg and −0.10 eV for Co, in equilibrium with solid Co₃Pt from the Materials Project and solid MgPt₃ from the Materials Project. The higher that is, the less dissolves.", "Relaxing moves the nearest atoms: 8 Pt by 0.02 Å outwards on average; 4 Co by 0.10 Å outwards on average. By the cell's stress and the host's bulk modulus, each atom of Mg would swell the crystal by 4.7 Å³, or 35% of a mean atom's volume. For the fixed cell's strain, 0.01 eV has been taken off its energy there. The Mg has next to no moment. It changes the crystal's net moment by −2.74 μB."]}, "run_times": {"this_property": ["Choice of a supercell: 5 s on 16 vCPUs (Intel Xeon).", "r²SCAN single point, 3 runs (2 atoms, 6,144 k-points, spin-polarised): 11 to 41 s each on 4 vCPUs, summing to 93 s.", "r²SCAN single point, 2 runs (64 atoms, 192 k-points, spin-polarised): 4.8 to 6.4 min each on 16 vCPUs (AMD EPYC).", "r²SCAN relaxation in a fixed cell, 4 runs (64 atoms, 16 k-points, spin-polarised): from 68 s (5 steps) to 2.1 min (4 steps) on 16 vCPUs, summing to 6.2 min.", "Together these used 4.8 vCPU-hours.", "Its runs, timed or not, include those on the perfect crystal, but not any shared ones behind its elements' energies and its competing phases."]}}